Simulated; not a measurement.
{"formula": "Ag2CdGeTe3Se", "space_group": "Cm", "property": "point defect", "of": {"defect": "N on Te's site", "site": ["Te", "4b", 0.1229, 0.234, 0.7317]}, "method": {"name": "r²SCAN+rVV10 supercell at one k-point, searched from several starting structures in PBEsol, corrected for its size, and set against HSE06's band edges", "program": "VASP 6.6.1, with our DFT code for the band edges and the permittivity, and pydefect 0.10.1 for the correction", "known_error": "Twenty-four acceptors' levels were 0.26 eV from measured ones on average, and mostly too deep; formation energies were 0.5 eV off for Schottky and Frenkel pairs, nearly all in halides, and a like calculation of neutral oxygen vacancies was 0.8 eV off."}, "notes": ["Only the nearest neighbours are listed, so longer bonds may be left out.", "The remaining notes are on the crystal's structure and ground state.", "The ground state's two gaps alone don't show whether spin–orbit coupling has inverted the bands.", "r²SCAN+rVV10 puts Cu's and Ag's filled d levels too high, so such a compound's gap is typically 0.6 to 1.1 eV too narrow, and can close.", "With spin–orbit coupling a gap in r²SCAN+rVV10 is usually too narrow, unless the bands are inverted, so it needn't be nearer the real one than the gap without."], "caution": "Some of these results are doubtful; see the notes after them.", "values": {"stable_charges": null, "transition_levels": null, "formation_energy_with_fermi_level_at_valence_band_top_eV": null, "formation_energy_with_fermi_level_in_mid_gap_eV": null}, "structure": {"cell": {"a": 8.714, "b": 8.848, "c": 7.561, "beta": 124.39}, "sites": [["Ag", "4b", 0, 0.2339, 0], ["Cd", "2a", 0.5094, 0, 0.4776], ["Ge", "2a", 0.0196, 0, 0.4802], ["Te", "2a", 0.6554, 0, 0.2217], ["Te", "4b", 0.1229, 0.234, 0.7317], ["Se", "2a", 0.1312, 0, 0.2537]], "relaxed_in": "r²SCAN+rVV10", "starting_structure": "a calculated one from the Open Quantum Materials Database"}, "ground_state": {"method": "r²SCAN+rVV10", "program": "our DFT code", "energy_above_hull_meV_per_atom": 27, "magnetic_order": "none"}, "notes_on_the_results": {"notes": ["Charges from +1 to −1 were calculated, in a supercell of 48 atoms whose images lie 11.6 Å apart. There, at one mean-value k-point, away from Γ, VASP relaxed nine defect structures with PBEsol, and then, with r²SCAN+rVV10, the best at each charge that the defect held. A relaxation stops, often at its first step in the second functional, once it is predicted to gain under 4 meV more in the first or 8 meV in the second, and that gain is counted. One that runs out of steps may have up to 50 meV left. The size correction (after Kumagai and Oba) uses a static permittivity of 11.3 to 12.0 by axis, from our DFT code's perturbation theory with r²SCAN. That functional gives this crystal a direct gap of only 0.30 eV, so the permittivity is a rough one, from a coarse k-mesh that avoids the points of high symmetry. Of two sites it is on the one that is lowest at a charge of −1, by 0.18 eV in PBEsol. Its other charges were started only there, and on another site its levels may differ.", "The band edges are HSE06's, by our DFT code, 0.6 eV apart. Aligned by the mean electrostatic potential, HSE06's valence-band top lies 0.27 eV below r²SCAN+rVV10's, and its conduction-band bottom 0.14 eV above r²SCAN+rVV10's, whose gap is 0.23 eV with the supercell's settings. These values leave out spin–orbit coupling, which narrows the ground state's gap by 0.11 eV. Unless it is said below, a deep level stays put while those edges move, so its depth changes by that edge's shift.", "The defect's levels aren't settled, since at a charge of +1 the whole cell rearranged. Started from the same rearrangement, the perfect supercell gains nothing that matters in PBEsol, so the rearrangement is the defect's own, and reaches too far for this cell.", "The study goes on without counting those runs of the defect, so none of the numbers below is settled. That leaves no calculated state at a charge of +1, though one there may be stable. It may lie far lower, so any formation energy below may be far too high, and any charge beyond those that were calculated is a guess. As the Fermi level rises through the gap, the defect's charge goes from 0 to −1. (0/−1) is shallow: no deeper state of its hole was found, and a hydrogen-like model with a calculated band mass of 0.38 free-electron masses binds it by roughly 0.038 eV.", "At a charge of −1, it has 1 Ge at 1.81 Å, 2 Ag at 2.23 Å and 1 Cd at 2.22 Å, where Te had 1 Ge at 2.60 Å, 2 Ag at 2.73 to 2.78 Å and 1 Cd at 2.84 Å, and lies 0.4 Å off the site, and 2 Ag atoms have moved 0.7 to 0.8 Å towards the defect's site.", "Formation energy, not settled: 3.14 eV with the Fermi level in mid-gap (3.42 eV at the valence-band top and 2.82 eV at the conduction-band bottom), under the conditions of growth that favour the defect most, with chemical potentials, counted from the elements at 0 K, of −1.03 eV for N and 0.00 eV for Te, in equilibrium with N₂ gas at 1000 K and 1 bar and elemental Te. These energies put the crystal 27 meV per atom above its competing phases of other formulas, which is within the functional's error, so it is taken as level with them, which narrows the chemical potentials' range or fixes them.", "At a charge of +1 at least one starting structure didn't settle, or rearranged the whole cell, and is left out.", "These further numbers aren't settled. A state at a charge of +1 isn't counted, since the whole cell rearranged. If it is counted, then by r²SCAN+rVV10's own states, at +1 and −1, the uncounted state at a charge of +1 misses being stable by 1.28 eV."]}, "run_times": {"this_property": ["Our DFT code, r²SCAN single point, 2 runs (8 atoms): 9 s (36 k-points) and 26 s (180 k-points) on 4 vCPUs (AMD EPYC).", "Our DFT code, r²SCAN single point with band energies (8 atoms, 100 k-points, bands at 147 k-points): 17 s on 16 vCPUs (AMD EPYC).", "Our DFT code, r²SCAN single point with band energies, 3 runs (8 atoms): from 18 s (75 k-points, bands at 4 k-points) to 22 s (100 k-points, bands at 30 k-points) on 4 vCPUs (AMD EPYC), summing to 59 s.", "Our DFT code, HSE06 single point with band energies, 2 runs (8 atoms, 75 k-points): 2.5 min (bands at 3 k-points) and 5.2 min (bands at 5 k-points) on 16 vCPUs (AMD EPYC).", "Our DFT code, HSE06 single point (8 atoms, 75 k-points): 2.1 min on 16 vCPUs (AMD EPYC).", "Our DFT code, r²SCAN DFPT permittivity and Born charges with their ground state (8 atoms, 32 k-points): 3.3 min on 16 vCPUs (AMD EPYC).", "Our DFT code, r²SCAN DFPT Γ-point phonons with their ground state (8 atoms, 32 k-points): 12 min on 16 vCPUs (AMD EPYC).", "pydefect, finite-size charge corrections, 9 runs: 2 to 3 s each on 4 vCPUs, summing to 24 s.", "Its runs, timed or not, include those on the perfect crystal, and any on an element, but not those behind its hull of competing phases."]}}